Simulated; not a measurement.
{"formula": "ScHf", "space_group": "Pmmn", "property": "Bader charges", "method": {"name": "r²SCAN, with Bader's analysis of the density", "program": "our DFT code", "known_error": "In our tests on over 100 crystals, our DFT code's and VASP's mean charges of an element differed by 0.01 e in the median, and by about 0.3 e at most, in perchlorates, where our DFT code's match a calculation with all the electrons."}, "notes": ["A Bader charge is not an oxidation state: in a salt it's usually smaller, and in an alloy it also counts how the atoms share the space.", "Our own script averages the atoms' charges, and gives any maximum of the density on a bond between two like atoms of a non-metal or metalloid to those atoms.", "Electrons between the atoms, as in an electride, count as an atom's unless the density has a maximum there.", "The values leave out spin–orbit coupling."], "values": {"mean_charges_e": {"Sc": 1.07, "Hf": -1.07}, "mean_basin_volumes_Å3": {"Sc": 14.9, "Hf": 31.6}}, "structure": {"origin_choice": 2, "cell": {"a": 3.228, "b": 5.042, "c": 5.713}, "sites": [["Sc", "2a", 0.25, 0.25, 0.0927], ["Hf", "2b", 0.25, 0.75, 0.4207]], "relaxed_in": "r²SCAN", "starting_structure": "a calculated one from the Alexandria database"}, "ground_state": {"method": "r²SCAN", "program": "our DFT code", "energy_above_hull_meV_per_atom": 23, "magnetic_order": "none"}, "run_times": {"this_property": ["Our DFT code, r²SCAN single point with Bader charges (4 atoms, 2,304 k-points): 44 s on 4 vCPUs (AMD EPYC)."]}}